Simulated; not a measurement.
{"material": "amorphous Al₃₂Hf₃₁Si₂₆Sc₁₁ oxide", "family": "amorphous high-κ oxides", "design": {"base": "Al", "second": "Hf", "second_percent": 31, "third": "Si", "third_percent": 26, "fourth": "Sc", "fourth_percent": 11, "nitrogen": 0}, "nominal_atomic_percent": {"Al": 11.49, "Hf": 11.13, "O": 64.09, "Sc": 3.95, "Si": 9.34}, "method": "One cell of this glass, which learned potentials quenched from the melt and DFT then relaxed. One cell's values scatter about the glass's. Springs kept the hot anions from pairing. So fast a quench leaves more disorder than a real glass has, and the composition may really crystallise or unmix. VASP then calculated the cells in r²SCAN+rVV10 at one k-point, without spin. A learned potential proposes how the ions follow a strain or a field, and directions in which it slides are pinned. That can leave one cell's modulus a fifth too high. The moduli are Voigt's averages, an upper bound. Neighbours are counted within 1.32 times the cation's usual distance to its three nearest anions, and their means are over the cations. The mean bond length averages each kind of bond's median. The formation energy is from the elements' crystals and molecules, with no correction. The electrons' responses are plain r²SCAN's. The spectrum is of independent electrons on a finer mesh, with the empty bands raised by HSE06's shift. Tauc's line is fitted where α is 30,000 to 200,000 per cm, and no gap is given where it ends well below the cells' lowest transitions. The index is at 633 nm, from ε∞ in a finite field, with that spectrum's dispersion.", "check_against_measurements": {"summary": "Against measurements on dense films and bulk glasses of oxides and oxynitrides, this method's mean error, and its root-mean-square error in a change, were: density 1% low and 5% (45 cases); Young's modulus 18% low and 21% (29 cases); index 1% high and 3% (34 cases); dielectric constant κ 3% low and 37% (76 cases); Tauc gap 13% low and 23% (31 cases, and 1 with no value). Over amorphous materials of all sorts, they were 1% high and 2% for 50 bond lengths, and 1% high and 13% for 53 coordination numbers. No formation energy or thermal conductivity was compared.", "properties": {"density": {"bar": "met", "least_change_taken_as_resolved": "12%"}, "Young's modulus": {"bar": "missed, with an error in a change of 21% (23% among films), against a bar of 11% and 64% for predicting no change", "least_change_taken_as_resolved": "26%"}, "refractive index": {"bar": "missed, with an error in a change of 4.1% among films, against a bar of 3.5% and 19% for predicting no change", "least_change_taken_as_resolved": "7%"}, "dielectric constant κ": {"bar": "missed, with an error in a change of 37% (45% among films), against a bar of 15% and 90% for predicting no change", "least_change_taken_as_resolved": "57%"}, "Tauc gap": {"bar": "missed, with an error in a change of 23%, against a bar of 9% and 39% for predicting no change", "least_change_taken_as_resolved": "26%"}, "mean bond length": {"bar": "missed, with an error in a change of 2.7% among films, against a bar of 2% and 22% for predicting no change", "least_change_taken_as_resolved": "4%"}, "mean coordination number": {"bar": "missed, with an error in a change of 13% (15% among films), against a bar of 10% and 69% for predicting no change", "least_change_taken_as_resolved": "17%"}}}, "atoms_in_the_cell": {"Al": 12, "Hf": 11, "O": 66, "Sc": 4, "Si": 10}, "density_g_per_cm3": 5.006, "youngs_modulus_gpa": 115.347, "mean_coordination": 4.946, "mean_bond_length_angstrom": 1.914, "formation_energy_ev_per_atom": -3.348, "static_dielectric_constant": 10.319, "refractive_index": 1.796, "tauc_gap_ev": 5.929, "bulk_modulus_gpa": 101.238, "shear_modulus_gpa": 44.022, "electronic_dielectric_constant": 3.161, "hse06_gap_between_levels_at_gamma_ev": 5.798, "failures": [], "structure_from_the_learned_potential": {"cubic_cell_side_angstrom": 10.818, "positions_angstrom": {"Al": [[3.084, 7.518, 5.091], [3.892, 7.781, 9.707], [1.389, 9.822, 6.05], [1.179, 3.17, 2.724], [7.211, 2.509, 2.65], [7.353, 9.481, 8.781], [5.108, 0.546, 2.495], [5.744, 2.857, 0.079], [6.459, 2.919, 5.851], [3.358, 9.921, 1.023], [5.061, 6.325, 7.327], [7.281, 4.889, 7.831]], "Hf": [[4.247, 10.813, 5.914], [2.275, 10.559, 8.694], [2.956, 5.088, 0.414], [0.251, 6.8, 10.753], [4.011, 3.653, 8.021], [0.02, 6.028, 4.69], [0.778, 3.197, 9.656], [9.092, 8.108, 2.497], [10.18, 8.758, 7.874], [8.24, 7.31, 5.744], [9.938, 3.651, 6.846]], "O": [[10.138, 7.882, 5.992], [9.908, 0.528, 0.392], [3.03, 7.278, 3.394], [8.553, 0.146, 5.158], [5.05, 9.606, 1.539], [7.343, 2.764, 10.21], [6.872, 6.305, 6.854], [0.782, 4.271, 5.58], [3.122, 4.644, 4.535], [4.363, 10.738, 8.126], [8.966, 6.559, 3.841], [8.871, 2.035, 2.363], [4.11, 0.682, 4.072], [6.751, 2.51, 4.271], [4.578, 6.681, 5.532], [0.559, 9.76, 9.555], [9.75, 2.526, 8.641], [0.535, 1.498, 2.291], [6.056, 10.069, 5.623], [4.982, 4.435, 0.49], [9.475, 10.176, 2.635], [1.647, 6.761, 5.734], [2.483, 6.699, 9.66], [2.08, 9.402, 2.148], [4.838, 7.24, 0.403], [2.847, 2.896, 6.604], [8.979, 9.541, 9.48], [3.426, 0.7, 1.677], [8.098, 8.614, 7.394], [9.498, 6.357, 1.149], [3.407, 5.463, 7.456], [10.529, 10.52, 6.897], [5.636, 4.827, 8.43], [4.969, 2.128, 9.424], [5.301, 4.254, 5.849], [9.407, 5.469, 6.074], [4.734, 7.757, 8.223], [0.554, 10.646, 4.646], [1.94, 2.423, 4.141], [0.348, 7.653, 3.242], [1.7, 1.438, 9.41], [0.629, 4.402, 8.088], [8.542, 4.783, 9.023], [7.102, 7.718, 1.639], [2.342, 0.327, 6.743], [10.184, 2.063, 5.708], [3.236, 9.394, 10.195], [10.269, 8.643, 0.738], [10.645, 7.03, 8.831], [2.839, 3.844, 9.633], [9.83, 3.355, 0.102], [5.875, 1.922, 1.587], [0.058, 4.49, 3.102], [2.422, 3.755, 1.69], [7.452, 4.207, 1.977], [7.777, 3.485, 6.858], [1.514, 8.762, 7.502], [5.406, 1.844, 6.907], [6.686, 0.059, 3.178], [2.982, 9.262, 5.271], [7.786, 8.675, 4.234], [0.865, 4.918, 0.002], [1.879, 6.919, 1.21], [6.947, 0.326, 8.519], [6.436, 8.99, 10.164], [5.354, 5.446, 3.345]], "Sc": [[6.147, 5.664, 1.651], [2.136, 0.499, 3.304], [1.621, 6.319, 7.79], [9.406, 4.466, 1.748]], "Si": [[1.815, 7.83, 2.54], [10.128, 9.914, 10.551], [10.08, 0.482, 5.53], [5.944, 8.458, 0.753], [7.253, 10.216, 4.518], [2.206, 3.534, 5.302], [8.733, 3.302, 9.704], [4.627, 5.204, 4.728], [9.847, 0.81, 2.011], [5.543, 1.012, 8.363]]}}, "structure_relaxed_by_dft": {"cubic_cell_side_angstrom": 10.806, "positions_angstrom": {"Al": [[3.089, 7.522, 5.078], [3.897, 7.777, 9.687], [1.387, 9.806, 6.038], [1.179, 3.161, 2.695], [7.188, 2.498, 2.653], [7.339, 9.459, 8.763], [5.087, 0.553, 2.495], [5.733, 2.866, 0.086], [6.459, 2.917, 5.86], [3.338, 9.924, 1.014], [5.062, 6.307, 7.316], [7.284, 4.884, 7.839]], "Hf": [[4.235, 0.016, 5.914], [2.263, 10.532, 8.675], [2.961, 5.097, 0.391], [0.225, 6.786, 10.738], [4.023, 3.634, 8.007], [0.025, 6.024, 4.687], [0.795, 3.186, 9.665], [9.078, 8.094, 2.499], [10.161, 8.733, 7.858], [8.227, 7.285, 5.727], [9.938, 3.651, 6.849]], "O": [[10.129, 7.863, 5.972], [9.862, 0.527, 0.385], [3.027, 7.284, 3.381], [8.537, 0.15, 5.157], [5.025, 9.602, 1.549], [7.333, 2.776, 10.203], [6.868, 6.282, 6.844], [0.792, 4.278, 5.588], [3.126, 4.638, 4.516], [4.356, 10.725, 8.115], [8.949, 6.53, 3.831], [8.853, 2.04, 2.373], [4.096, 0.696, 4.066], [6.741, 2.515, 4.277], [4.574, 6.677, 5.526], [0.554, 9.743, 9.549], [9.754, 2.519, 8.645], [0.525, 1.493, 2.281], [6.043, 10.065, 5.627], [4.978, 4.444, 0.486], [9.459, 10.166, 2.642], [1.657, 6.76, 5.722], [2.5, 6.683, 9.637], [2.058, 9.4, 2.134], [4.826, 7.241, 0.404], [2.863, 2.877, 6.581], [8.962, 9.507, 9.462], [3.406, 0.711, 1.674], [8.084, 8.594, 7.375], [9.468, 6.335, 1.15], [3.418, 5.448, 7.44], [10.522, 10.5, 6.891], [5.639, 4.814, 8.434], [4.963, 2.121, 9.429], [5.297, 4.249, 5.856], [9.397, 5.458, 6.07], [4.754, 7.748, 8.211], [0.549, 10.632, 4.637], [1.93, 2.427, 4.121], [0.341, 7.636, 3.232], [1.715, 1.423, 9.417], [0.645, 4.379, 8.082], [8.561, 4.778, 9.016], [7.091, 7.72, 1.645], [2.332, 0.332, 6.732], [10.183, 2.064, 5.705], [3.235, 9.38, 10.177], [10.241, 8.631, 0.744], [10.647, 7.012, 8.806], [2.841, 3.845, 9.609], [9.826, 3.361, 0.13], [5.853, 1.924, 1.587], [0.081, 4.493, 3.104], [2.402, 3.743, 1.644], [7.42, 4.19, 1.97], [7.775, 3.475, 6.871], [1.515, 8.755, 7.493], [5.405, 1.853, 6.913], [6.668, 0.064, 3.174], [2.982, 9.263, 5.259], [7.776, 8.662, 4.226], [0.866, 4.929, 10.778], [1.864, 6.921, 1.19], [6.947, 0.324, 8.509], [6.428, 8.994, 10.164], [5.372, 5.453, 3.351]], "Sc": [[6.151, 5.668, 1.645], [2.131, 0.499, 3.299], [1.624, 6.279, 7.776], [9.378, 4.459, 1.791]], "Si": [[1.806, 7.827, 2.526], [10.103, 9.899, 10.536], [10.067, 0.481, 5.526], [5.93, 8.461, 0.762], [7.238, 10.204, 4.514], [2.208, 3.529, 5.288], [8.738, 3.293, 9.711], [4.631, 5.199, 4.725], [9.824, 0.81, 2.008], [5.54, 1.008, 8.365]]}}, "run_times": ["melt and quench on the learned potential PET-MAD-S 1.6 (with VASP's single points, to correct its pressure), 6 runs (98 to 103 atoms): 5,402 to 8,135 s each on 4 vCPUs (AMD EPYC).", "r²SCAN+rVV10 relaxation in VASP, 6 runs (98 to 103 atoms): 248 to 665 s each on 16 vCPUs (AMD EPYC, Intel Xeon).", "r²SCAN response to a field in VASP, 4 runs (98 to 103 atoms): 930 to 1,986 s each on 16 vCPUs (AMD EPYC).", "r²SCAN+rVV10 force constants in VASP, 4 runs (98 to 103 atoms): 484 to 1,127 s each on 16 vCPUs (AMD EPYC, Intel Xeon).", "r²SCAN+rVV10 elastic constants in VASP, 6 runs (98 to 103 atoms): 907 to 1,186 s each on 16 vCPUs (AMD EPYC, Intel Xeon).", "HSE06 levels in VASP, 4 runs (98 to 103 atoms): 89 to 288 s each on 16 vCPUs (AMD EPYC).", "r²SCAN optical spectrum in VASP, 4 runs (98 to 103 atoms): 429 to 682 s each on 16 vCPUs (AMD EPYC, Intel Xeon)."]}